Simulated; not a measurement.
{"step": "Ta(CH3O)(NH)* + H* → Ta(NH)* + CH3OH*", "face": "ε-TaN(10-11)", "about": "Part of a network of reactions for the thermal atomic layer deposition of TaN on itself. The slab was cut from the crystal at rev-vdW-DF2's lattice (a = 5.210, c = 2.913 Å), and is 9.2 Å thick, with its lowest 58% of atoms held and N outermost. In rev-vdW-DF2 it had the lowest surface energy of 12 endings with the film's own formula, of 4 low-index faces that aren't polar, each in its smallest cell. In rev-vdW-DF2's tests of this slab with Cl, CO and an adatom, a finer k-mesh than the energies' moved an energy of adsorption by up to 0.02 eV (0.7%), a wider cell (where the site was the same) by 0.006 eV (0.3%), and more held layers by 0.03 eV (1.1%), where the percentages are of those energies' mean size. Vibrations are taken on a rigid slab, so by the reduced mass the stretch of a bond to one of its N, other than H's, can be a quarter or more too low. The film is taken to be this form of the crystal, though it may grow in another, or be amorphous.", "method": "Plane-wave PAW DFT in our DFT code. rev-vdW-DF2 made the structures and vibrations, from starts that learned potentials proposed, and r²SCAN+rVV10, optB88-vdW and RPBE are single points on those structures. optB88-vdW is close kin to rev-vdW-DF2, so their agreement shows little, and RPBE has no dispersion, so it binds large fragments too weakly. A star marks what is adsorbed. Each fragment is alone in its cell on a clean face, where a film that grows is crowded and rough. Energies are electronic, with no zero-point energy unless they say so. The slab is Ta48N48, with its lowest 56 atoms held, in a cell of 1.12 nm² by 27.5 Å, with a dipole correction. Its k-mesh is 2×2 shifted for structures and 3×3 shifted for energies, which are extrapolated from a Gaussian smearing of 0.2 eV. Each energy had a search for lower electronic states. rev-vdW-DF2's also tested for a magnet, and the other methods have spin only where it found one. Wavenumbers are with the slab held still, so by the reduced mass the stretch of a bond to one of its atoms is too low, by up to about half where that atom is much the lighter. Reactants and products are each at their lowest found, and apart, from runs that aren't among those timed here. Atoms count as bonded within 1.22 times the sum of their covalent radii plus 0.1 Å, and hollows of different stacking aren't told apart.", "search": "The learned potential PET-MAD began 36 scans and 80 guesses with the bonds half made, and refined the lowest. Another learned potential climbed from 32 copies of the lowest tops. DFT tried 2 of the lowest paths, and a lower one may exist. Moves between sites and conformers are taken to be faster than the step. One calculator jumped between all these structures, which is the likely cause of any warning on its trajectory's energy.", "known_errors": ["Against 15 barriers of small molecules on Ru, Rh, Ir and NiAl, derived from measurements (three are those of functionals that match molecular beams, one of them RPBE), the mean absolute error was 0.41 eV (46% of the mean size) in rev-vdW-DF2, 0.50 (55%) in r²SCAN+rVV10, 0.35 (39%) in optB88-vdW and 0.16 (18%) in RPBE. On average rev-vdW-DF2 put the 7 from the gas 0.56 eV (77%) too low, the 5 splittings on the surface 0.29 eV (31%) too low and the 3 recombinations 0.28 eV (22%) too high. In rev-vdW-DF2, 29 differences between them of over 0.2 eV (0.87 on average) were 58% off, and 86% had the right sign. So rev-vdW-DF2 missed our pass mark (0.2 eV and 25%, with differences under 50% off and 85% right in sign). RPBE met it. Trends between faces are barely tested. No measured case had a halogen, a precursor or a large ligand, or was on Mo or a silicide.", "In all 26 whole reactions that were checked against tabulated enthalpies (of metal halides, carbonyls and RuO₄), all four methods put the way from the gaseous precursor to the film too far uphill, by a mean 1.6 to 1.9 eV a molecule (47% to 57% of the mean size). Their spread doesn't show this error, and how it's shared among the steps is unknown.", "A random 162 steps were searched again on PET-MAD alone, about three times as hard and from another seed. In rev-vdW-DF2 its top was over 0.1 eV lower (about 14% of a typical barrier) in 24, and that much higher in 11. Only 10 of the lower ones were converged saddles that lead to the products, and those were at most 0.5 eV lower.", "As a test of the program alone, VASP made r²SCAN+rVV10 single points on the same structures for 1099 steps of smaller fragments without spin. Its barriers differed from our DFT code's by a mean 0.004 eV (0.6% of their mean size), and by at most 0.03."], "outcome": "On the lowest proposed path DFT couldn't converge this step's saddle, so the barrier is only an estimate, which may be too high or too low. The top is no stationary point: DFT relaxed it with its reacting coordinates held where PET-MAD's path was highest, and with springs on any other bond within the adsorbate that was about to part. ", "reaction_energy_eV": {"rev-vdW-DF2": 1.99, "r²SCAN+rVV10": 2.1, "optB88-vdW": 1.98, "RPBE": 2.23, "range": "0.25 eV, 12% of their mean size (0.12 eV without RPBE)", "signs": "agree"}, "in_rev-vdW-DF2": {"apart": {"Ta(CH3O)(NH)*": "Ta to 1 N and 4 Ta; N to 2 Ta", "H*": "H to 2 Ta", "Ta(NH)*": "Ta to 1 N and 4 Ta; N to 2 Ta", "CH3OH*": "O to 1 Ta"}, "at_the_top": {"bonds_to_the_slab_Å": {"Ta1–N(s)": [2.02, 2.04], "Ta1–Ta(s)": [2.79, 2.9, 2.93, 3.5], "O6–Ta(s)": [2.05], "N7–Ta(s)": [2.19], "H9–Ta(s)": [2.05]}, "own_bonds_Å": {"C2–H3": 1.1, "C2–H4": 1.1, "C2–H5": 1.1, "C2–O6": 1.43, "Ta1–N7": 1.91, "N7–H8": 1.02}, "bader_charge_e": -0.11, "bader_charges_e": {"Ta1": 1.48, "C2": 0.48, "H3": 0.03, "H4": 0.01, "H5": 0.03, "O6": -1.11, "N7": -1.41, "H8": 0.39, "H9": -0.02}, "work_function_eV": {"clean": 4.28, "with_it": 3.7}, "d_band_centre_of_the_bonded_atoms_when_clean_eV": 0.92, "largest_move_of_a_slab_atom_Å": 0.17, "wavenumbers_cm-1": "1271i 57i 41 72 88 127 156 165 179 193 312 417 464 634 734 763 1012 1114 1142 1217 1412 1434 1441 2912 2986 3003 3469"}}, "run_times": ["a search for a fragment's poses with the learned potential PET-MAD (104 atoms): 665 s on 16 vCPUs (Intel Xeon).", "a search for a step's saddles with the learned potential PET-MAD (105 atoms): 4,081 s on 16 vCPUs (AMD EPYC).", "rev-vdW-DF2 search for a saddle and its ends in our DFT code, with the learned potential PET-MAD choosing the steps (105 atoms): 7,840 s on 16 vCPUs (AMD EPYC).", "rev-vdW-DF2 relaxation of a slab in our DFT code (96 atoms): 72 s on 16 vCPUs (AMD EPYC).", "rev-vdW-DF2 single point on a slab in our DFT code, with a search for lower electronic states, 3 runs (96 to 105 atoms): 88 to 990 s each on 16 vCPUs (AMD EPYC, Intel Xeon).", "r²SCAN+rVV10 single point on a slab in our DFT code, with a search for lower electronic states, 2 runs (96 to 105 atoms): 280 to 718 s each on 16 vCPUs (AMD EPYC, Intel Xeon).", "optB88-vdW single point on a slab in our DFT code, with a search for lower electronic states, 2 runs (96 to 105 atoms): 127 to 185 s each on 16 vCPUs (AMD EPYC, Intel Xeon).", "RPBE single point on a slab in our DFT code, with a search for lower electronic states, 2 runs (96 to 105 atoms): 103 to 167 s each on 16 vCPUs (AMD EPYC, Intel Xeon).", "searches for saddles and their ends with a learned potential, and not DFT (105 atoms): 49 s on one shared H100.", "rev-vdW-DF2 force constants of an adsorbate by finite differences in our DFT code, 2 runs (105 atoms): 1,062 to 1,333 s each on 16 vCPUs (AMD EPYC)."]}